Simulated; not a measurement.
{"formula": "WMo2Se6", "space_group": "P-6m2", "property": "relaxed structure and formation energy", "method": {"name": "r²SCAN+rVV10", "program": "dft", "known_error": "On layered crystals in our tests, it missed measured formation enthalpies by 0.08 eV per atom and volumes by 1.9% on average. Its competing phases and elements may have used any of our builds. Put on one zero, their energies agreed within 0.13 meV per atom in nine of ten, but about one magnetic run in fifty ended in another state."}, "notes": ["A learned potential took the relaxation's first steps, and DFT finished it. No distortion of lower symmetry was looked for, except any that an order of spins or orbitals brings, so the crystal may be unstable against one.", "The values with spin–orbit coupling rest on a further run, with no atom moved. All the others leave it out.", "The hull is built from a list of measured and predicted phases of these elements, in the same method. Most of those were relaxed by a learned potential and then loosely by DFT, which in a few left the potential's cell as it was.", "In our tests the cohesive energies of 22 transition metals missed by 0.4 eV per atom on average, and a compound carries its elements' errors in proportion.", "A label such as Se1 counts that element's sites, in the structure's order.", "Through its 6 Se, W shares edges with 6 W. Through its 6 Se, Mo shares edges with 6 Mo.", "The formation energy is relative to bcc W, bcc Mo and trigonal Se."], "caution": "Some of these results are doubtful; see the notes after them.", "structure": {"cell": {"a": 3.303, "c": 20.28}, "sites": [["W", "1a", 0, 0, 0], ["Mo", "2h", "1/3", "2/3", 0.3235], ["Se", "2g", 0, 0, 0.2417], ["Se", "2g", 0, 0, 0.4052], ["Se", "2h", "1/3", "2/3", 0.0821]], "relaxed_in": "r²SCAN+rVV10", "before_relaxation": {"source": "a calculated one from the Alexandria database", "space_group": "P-6m2", "cell": {"a": 3.323, "c": 22.126}, "sites": [["W", "1a", 0, 0, 0], ["Mo", "2h", "1/3", "2/3", 0.3237], ["Se", "2g", 0, 0, 0.2481], ["Se", "2g", 0, 0, 0.3993], ["Se", "2h", "1/3", "2/3", 0.076]]}}, "values": {"formation_energy_eV_per_atom": -0.699, "energy_above_hull_meV_per_atom": 9, "cohesive_energy_eV_per_atom": 4.77, "band_gap_eV": 1.07, "gap_is_direct": false, "least_direct_gap_eV": 1.38, "density_g_per_cm3": 7.36, "volume_Å3_per_atom": 21.28, "magnetic_order": "none", "formation_energy_with_spin_orbit_eV_per_atom": -0.689, "band_gap_with_spin_orbit_eV": 1.02, "least_direct_gap_with_spin_orbit_eV": 1.13, "dimensions_of_bonding": 2, "is_polar": false, "nearest_neighbours_Å": {"Mo–Se": 2.53, "W–Se": 2.53}, "neighbours": {"W": "6 Se at 2.53 Å and 6 W at 3.30 Å [WSe₆ trigonal prism]", "Mo": "6 Se at 2.53 Å and 6 Mo at 3.30 Å [MoSe₆ trigonal prism]", "Se1": "3 Mo at 2.53 Å", "Se2": "3 Mo at 2.53 Å", "Se3": "3 W at 2.53 Å"}, "lowest_mixture_of_other_formulas": [{"formula": "MoSe2", "space_group": "R3m", "share_of_atoms": 0.5, "formation_energy_eV_per_atom": -0.754, "structure_is_from": "the Materials Project"}, {"formula": "W2MoSe6", "space_group": "Cmcm", "share_of_atoms": 0.5, "formation_energy_eV_per_atom": -0.663, "structure_is_from": "our own calculations"}], "energy_above_that_mixture_meV_per_atom": 9}, "notes_on_the_results": {"notes": ["In a separate calculation of its elastic constants at 0 K, a strain lowered the structure's energy, so it came out mechanically unstable. These values are for it undistorted.", "The strongest bonds, judged by their lengths, form layers, and the shortest contact between those is Se–Se at 3.76 Å.", "Another structure of this formula, one from the Materials Project in space group P3m1, lies 16 meV per atom above the crystal.", "No moments survive from a start with parallel spins.", "The band gap is indirect, from A to a point near k = (0.18, 0.18, 0). The least direct gap lies at H. Here k is in the reciprocal axes of the conventional cell.", "At its size, the gap in r²SCAN+rVV10 is typically 20 to 40% too narrow, by our tests, and can be under half the real one."]}, "run_times": {"relaxation_and_ground_state": ["The learned potential PET-MAD, first guess at the structure, which DFT may not use (9 atoms): 17 s on 4 vCPUs (AMD EPYC).", "r²SCAN+rVV10 single point, 2 runs (9 atoms): 10 s (36 k-points) and 22 s (98 k-points, spin-polarised) on 4 vCPUs (AMD EPYC).", "r²SCAN+rVV10 relaxation, 2 runs (9 atoms, 98 k-points): 20 s (2 steps) and 31 s (7 steps) on 4 vCPUs (AMD EPYC).", "r²SCAN+rVV10 relaxation (9 atoms, 242 k-points, 2 steps): 10 s on 16 vCPUs (AMD EPYC).", "r²SCAN+rVV10 single point with band energies, 2 runs (9 atoms, 98 k-points): 21 s (bands at 18 k-points) and 25 s (bands at 47 k-points) on 4 vCPUs (AMD EPYC).", "r²SCAN+rVV10+SOC single point with band energies (9 atoms, 36 k-points, bands at 11 k-points): 17 s on 16 vCPUs (AMD EPYC).", "Together these used 17 vCPU-minutes."]}}